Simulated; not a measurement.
{"formula": "YAgTe2", "space_group": "P-42_1m", "property": "point defect", "of": {"defect": "Mg on Y's site"}, "method": {"name": "HSE06 supercell at one k-point, with the atoms held where r²SCAN+rVV10 left them after a search in PBEsol, and corrected for its size", "program": "VASP 6.6.1, with our DFT code for the band gap and the permittivities, and pydefect 0.10.1 for the correction", "known_error": "Only two deep acceptors' levels were checked, which were 0.06 and 0.13 eV deeper than measured."}, "notes": ["Charges from +1 to −1 were calculated, in a supercell of 48 atoms whose images lie 10.1 Å apart. There, at one mean-value k-point, away from Γ, VASP relaxed eight defect structures with PBEsol, and then, with r²SCAN+rVV10, the best at each charge that the defect held. A relaxation stops, often at its first step in the second functional, once it is predicted to gain under 4 meV more in the first or 8 meV in the second, and that gain is counted. One that runs out of steps may have up to 50 meV left. The size correction (after Kumagai and Oba) uses a static permittivity of 16.3 to 17.8 by axis.", "Only the nearest neighbours are listed, so longer bonds may be left out.", "A shallow level's depth isn't the hybrid's own, since the model takes its mass and permittivity from the study in r²SCAN.", "The remaining notes are on the crystal's structure and ground state.", "r²SCAN+rVV10 puts Cu's and Ag's filled d levels too high, so such a compound's gap is typically 0.6 to 1.1 eV too narrow, and can close."], "caution": "Some of these results are doubtful; see the notes after them.", "values": {"host_band_gap_eV": 1.45, "stable_charges": [0, -1], "transition_levels": [{"charges": "0/-1", "above_valence_band_eV": 0.02, "below_conduction_band_eV": 1.43, "kind": "shallow acceptor"}]}, "structure": {"cell": {"a": 7.114, "c": 4.633}, "sites": [["Ag", "2a", 0, 0, 0], ["Y", "2c", 0, 0.5, 0.2001], ["Te", "4e", 0.2026, 0.7026, 0.7129]], "relaxed_in": "r²SCAN+rVV10", "starting_structure": "a calculated one from the Materials Project"}, "ground_state": {"method": "r²SCAN+rVV10", "program": "our DFT code", "energy_above_hull_meV_per_atom": 2, "magnetic_order": "none"}, "notes_on_the_results": {"notes": ["VASP then ran HSE06 on two of the defect's structures and on the perfect cell, with the atoms held. Those are the states that were stable in r²SCAN or might become so, and the hybrid hasn't tested any other charge. The valence-band top is the perfect cell's highest level, moved by r²SCAN's step from its k-point to the true top, and the gap of 1.4 eV is HSE06's by our DFT code. These values leave out spin–orbit coupling, which narrows the ground state's gap by 0.03 eV.", "As the Fermi level rises through the gap, the defect's charge goes from 0 to −1. (0/−1) is shallow: no deeper state of its hole was found, and a hydrogen-like model with a calculated band mass of 0.42 free-electron masses binds it by roughly 0.019 eV. No positive state was found to be stable in the gap.", "Counting from the valence-band top, the study from r²SCAN+rVV10's energies, in the same gap, has (0/−1) shallow, about 0.019 eV from the valence-band top by a hydrogen-like model.", "At a charge of −1, it has 6 Te at 2.95 to 3.06 Å and 4 Ag at 3.75 Å, where Y had 6 Te at 3.02 to 3.13 Å and 4 Ag at 3.68 Å.", "In HSE06 some of the charge is in a band at a charge of 0, so that state is left out.", "These further numbers aren't settled. A state at a charge of 0 isn't counted, since some of the charge is in a band. If it is counted, then by HSE06's own states, at 0 and −1, (0/−1) lies 0.09 eV inside the valence band. The energy of so spread a hole depends on the cell. At its one k-point, the perfect crystal's highest filled level lies 0.32 eV below the valence-band top, and the hole gains up to 0.09 eV by exchange with itself.", "The remaining notes are on the crystal's structure and ground state.", "Only estimates put some other structures of this formula higher, so one may still be lower. They rest on stored DFT results in our DFT code's r²SCAN, shifted by a fit to the scale of our DFT code's r²SCAN+rVV10. Only the shift depends on structures that a learned potential relaxed."]}, "run_times": {"this_property": ["Our DFT code, r²SCAN single point, 2 runs (8 atoms): 10 s (48 k-points) and 25 s (160 k-points) on 4 vCPUs.", "Our DFT code, r²SCAN single point with band energies, 5 runs (8 atoms): from 9 s (48 k-points, bands at 6 k-points) to 16 s (48 k-points, bands at 46 k-points) on 4 vCPUs, summing to 64 s.", "Our DFT code, HSE06 single point with band energies (8 atoms, 64 k-points, bands at 2 k-points): 65 s on 16 vCPUs (AMD EPYC).", "Our DFT code, r²SCAN DFPT Γ-point phonons, permittivity and Born charges with their ground state (8 atoms, 90 k-points, further k-points of its own for the field's response): 65 s on 16 vCPUs (AMD EPYC).", "pydefect, finite-size charge corrections, 8 runs: 2 to 3 s each on 4 vCPUs (AMD EPYC), summing to 17 s.", "Its runs, timed or not, include those on the perfect crystal, and the semilocal search for the defect's structures."]}}